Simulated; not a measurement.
{"step": "Sc(CH3NCH2)(N(CH3)2)2* → Sc(N(CH3)2)2* + CH3NCH2*", "face": "Al₃Sc(111)", "about": "Part of a network of reactions for the thermal atomic layer deposition of Al3Sc on itself. The slab was cut from the crystal at rev-vdW-DF2's lattice (a = 4.094 Å), and is 7.3 Å thick, with its lowest 50% of atoms held and Al and Sc outermost. In rev-vdW-DF2 it had the lowest surface energy of 9 endings of 5 low-index faces that aren't polar, each in its smallest cell, at chemical potentials midway between those of the film's equilibria with its two neighbouring solids. In rev-vdW-DF2's tests of this slab with Cl, CO and an adatom, a finer k-mesh than the energies' moved an energy of adsorption by up to 0.03 eV (2.3%), a wider cell (where the site was the same) by 0.04 eV (2.8%), and more held layers by 0.11 eV (7.6%), where the percentages are of those energies' mean size.", "method": "Plane-wave PAW DFT in our DFT code. rev-vdW-DF2 made the structures and vibrations, from starts that learned potentials proposed, and r²SCAN+rVV10, optB88-vdW and RPBE are single points on those structures. optB88-vdW is close kin to rev-vdW-DF2, so their agreement shows little, and RPBE has no dispersion, so it binds large fragments too weakly. A star marks what is adsorbed. Each fragment is alone in its cell on a clean face, where a film that grows is crowded and rough. Energies are electronic, with no zero-point energy unless they say so. The slab is Al84Sc28, with its lowest 56 atoms held, in a cell of 2.03 nm² by 27.5 Å, with a dipole correction. Its k-mesh is 2×2 shifted for structures and 2×2 shifted for energies, which are extrapolated from a Gaussian smearing of 0.2 eV. Each energy had a search for lower electronic states. rev-vdW-DF2's also tested for a magnet, and the other methods have spin only where it found one. Wavenumbers are with the slab held still, so by the reduced mass the stretch of a bond to one of its atoms is too low, by up to about half where that atom is much the lighter. Reactants and products are each at their lowest found, and apart, from runs that aren't among those timed here. Atoms count as bonded within 1.22 times the sum of their covalent radii plus 0.1 Å, and hollows of different stacking aren't told apart.", "search": "The learned potential PET-MAD began 18 scans and 40 guesses with the bonds half made, and refined the lowest, which it also tried at 24 other places. Another learned potential climbed from 32 copies of the lowest tops. DFT tried 4 of the lowest paths, and a lower one may exist. Moves between sites and conformers are taken to be faster than the step. One calculator jumped between all these structures, which is the likely cause of any warning on its trajectory's energy.", "known_errors": ["Against 15 barriers of small molecules on Ru, Rh, Ir and NiAl, derived from measurements (three are those of functionals that match molecular beams, one of them RPBE), the mean absolute error was 0.41 eV (46% of the mean size) in rev-vdW-DF2, 0.50 (55%) in r²SCAN+rVV10, 0.35 (39%) in optB88-vdW and 0.16 (18%) in RPBE. On average rev-vdW-DF2 put the 7 from the gas 0.56 eV (77%) too low, the 5 splittings on the surface 0.29 eV (31%) too low and the 3 recombinations 0.28 eV (22%) too high. In rev-vdW-DF2, 29 differences between them of over 0.2 eV (0.87 on average) were 58% off, and 86% had the right sign. So rev-vdW-DF2 missed our pass mark (0.2 eV and 25%, with differences under 50% off and 85% right in sign). RPBE met it. Trends between faces are barely tested. No measured case had a halogen, a precursor or a large ligand, or was on Mo or a silicide.", "In all 26 whole reactions that were checked against tabulated enthalpies (of metal halides, carbonyls and RuO₄), all four methods put the way from the gaseous precursor to the film too far uphill, by a mean 1.6 to 1.9 eV a molecule (47% to 57% of the mean size). Their spread doesn't show this error, and how it's shared among the steps is unknown.", "A random 162 steps were searched again on PET-MAD alone, about three times as hard and from another seed. In rev-vdW-DF2 its top was over 0.1 eV lower (about 14% of a typical barrier) in 24, and that much higher in 11. Only 10 of the lower ones were converged saddles that lead to the products, and those were at most 0.5 eV lower.", "As a test of the program alone, VASP made r²SCAN+rVV10 single points on the same structures for 1099 steps of smaller fragments without spin. Its barriers differed from our DFT code's by a mean 0.004 eV (0.6% of their mean size), and by at most 0.03."], "outcome": "The top is a saddle that was converged on DFT's forces, with a negative curvature along its mode. DFT relaxations from its two sides gave the structures before and after it. Those could stop at 0.05 eV/Å, so either may be a shelf and no true minimum.", "top_above_the_reactants_eV": {"rev-vdW-DF2": 0.42, "r²SCAN+rVV10": 0.44, "optB88-vdW": 0.44, "RPBE": 0.24, "range": "0.20 eV, 52% of their mean size (0.02 eV without RPBE)"}, "reaction_energy_eV": {"rev-vdW-DF2": -0.26, "r²SCAN+rVV10": -0.31, "optB88-vdW": -0.23, "RPBE": -0.18, "range": "0.13 eV, 53% of their mean size (0.08 eV without RPBE)", "signs": "agree"}, "rates": {"about": "By transition-state theory, at kT/h over the highest in free energy of the top and the two sides, with no tunnelling, diffusion or count of equivalent paths. Where two fragments meet, a constant is per site, and is to be multiplied by both coverages. The adsorbate's atoms vibrate harmonically on a rigid slab, with imaginary modes and those under 50 cm⁻¹ raised to that, which understates the entropy of what is loosely bound.", "°C": [200, 300, 400], "forward": {"rev-vdW-DF2_zero_point_change_to_the_top_eV": -0.01, "rev-vdW-DF2_prefactor_over_the_top_at_300_°C_per_s": "9.1e+12", "log10_rate_constant_per_s": {"rev-vdW-DF2": [8.5, 9.3, 9.9], "r²SCAN+rVV10": [8.3, 9.1, 9.7], "optB88-vdW": [8.4, 9.2, 9.8], "RPBE": [10.4, 10.9, 11.2], "range": [2.1, 1.8, 1.5], "range_without_RPBE": [0.2, 0.2, 0.2]}}, "backward": {"rev-vdW-DF2_zero_point_change_to_the_top_eV": 0.0, "rev-vdW-DF2_prefactor_over_the_top_at_300_°C_per_s": "6.6e+13", "log10_rate_constant_per_s": {"rev-vdW-DF2": [6.5, 7.8, 8.7], "r²SCAN+rVV10": [5.8, 7.2, 8.2], "optB88-vdW": [6.7, 7.9, 8.8], "RPBE": [9.3, 10.1, 10.7], "range": [3.5, 2.9, 2.5], "range_without_RPBE": [0.9, 0.7, 0.6]}}}, "in_rev-vdW-DF2": {"apart": {"Sc(CH3NCH2)(N(CH3)2)2*": "Sc to 2 Al and 1 Sc; C to 1 Al and 1 Sc; H to 1 Sc; N to 1 Al and 1 Sc; N to 1 Sc", "Sc(N(CH3)2)2*": "Sc to 3 Al and 2 Sc; N to 1 Sc (×2)", "CH3NCH2*": "C to 1 Al and 1 Sc; N to 1 Al and 1 Sc"}, "along_the_path": {"before": {"eV_against_the_top_on_the_structures_mesh": -0.42, "parting_Sc1–N5_Å": 2.29, "bonded": "Sc to 2 Al and 1 Sc; C to 1 Al and 1 Sc; H to 1 Sc; N to 1 Al and 1 Sc; N to 1 Sc"}, "top": {"eV_against_the_top_on_the_structures_mesh": 0.0, "parting_Sc1–N5_Å": 3.3, "bonded": "Sc to 2 Al and 1 Sc; C to 1 Al and 1 Sc; H to 1 Sc; N to 1 Al and 1 Sc; N to 1 Sc"}, "after": {"eV_against_the_top_on_the_structures_mesh": -0.39, "parting_Sc1–N5_Å": 4.84, "bonded": "Sc to 3 Al and 1 Sc; C to 1 Al and 1 Sc; N to 1 Al and 1 Sc; N to 1 Sc"}}, "at_the_top": {"bonds_to_the_slab_Å": {"Sc1–Al(s)": [2.77, 3.27], "Sc1–Sc(s)": [3.17], "C2–Al(s)": [2.12], "C2–Sc(s)": [2.34], "H3–Sc(s)": [2.26], "N5–Al(s)": [1.94], "N5–Sc(s)": [2.3], "N23–Sc(s)": [2.46]}, "own_bonds_Å": {"C2–N5": 1.46, "N5–C6": 1.47, "Sc1–N14": 2.0, "C10–N14": 1.45, "N14–C15": 1.45, "Sc1–C19": 2.6, "Sc1–N23": 2.07, "C19–N23": 1.47, "N23–C24": 1.47}, "bader_charge_e": -1.12, "bader_charges_e": {"Sc1": 1.65, "C2": -0.39, "N5": -1.42, "C6": 0.31, "C10": 0.34, "N14": -1.18, "C15": 0.34, "C19": 0.26, "N23": -1.2, "C24": 0.32}, "work_function_eV": {"clean": 4.43, "with_it": 3.74}, "d_band_centre_of_the_bonded_atoms_when_clean_eV": 1.96, "largest_move_of_a_slab_atom_Å": 0.26, "wavenumbers_cm-1": "90i 49 51 58 69 74 88 129 131 145 153 162 185 202 216 228 235 246 249 259 266 269 284 306 362 394 492 512 531 539 870 898 930 1033 1040 1042 1048 1057 1074 1088 1103 1105 1107 1122 1141 1174 1192 1226 1365 1385 1386 1390 1406 1409 1409 1412 1419 1423 1435 1439 1442 1449 1460 1473 2598 2751 2845 2848 2849 2874 2877 2878 2888 2902 2915 2916 2924 2933 2938 2976 2986", "structure_Å": "Sc1 0.00 0.00 2.36; C2 2.46 -2.55 1.63; H3 3.14 -3.41 1.92; H4 2.63 -1.82 2.44; N5 1.08 -3.00 1.51; C6 0.57 -3.69 2.69; H7 0.56 -3.02 3.57; H8 -0.46 -4.04 2.51; H9 1.19 -4.57 2.95; C10 0.80 -0.57 5.19; H11 -0.24 -0.95 5.13; H12 1.43 -1.42 5.52; H13 0.82 0.18 6.00; N14 1.23 -0.02 3.92; C15 2.59 0.49 3.98; H16 2.69 1.30 4.74; H17 3.32 -0.30 4.25; H18 2.89 0.91 3.01; C19 -2.34 0.77 3.18; H20 -3.31 1.21 2.86; H21 -2.36 0.62 4.28; H22 -1.60 1.58 2.96; N23 -2.01 -0.47 2.46; C24 -2.70 -1.60 3.09; H25 -2.48 -1.65 4.18; H26 -2.38 -2.55 2.63; H27 -3.80 -1.53 2.98; Sc(s) -2.09 -0.44 0.01; Al(s) 0.04 -2.30 0.03; Al(s) 0.74 0.49 -0.26; Sc(s) 2.31 -4.18 -0.04; Al(s) 2.99 -1.33 -0.03"}}, "notes": ["Whatever has over nine atoms other than H is in a wider cell than the rest. Each energy is taken against its own cell's clean slab."], "run_times": ["a search for a fragment's poses with the learned potential PET-MAD (139 atoms): 1,522 s on 16 vCPUs (AMD EPYC).", "a search for a step's saddles with the learned potential PET-MAD (139 atoms): 1,548 s on 16 vCPUs (AMD EPYC).", "rev-vdW-DF2 search for a saddle and its ends in our DFT code, with the learned potential PET-MAD choosing the steps, 2 runs (139 atoms): 807 to 1,726 s each on 16 vCPUs (AMD EPYC).", "rev-vdW-DF2 relaxation of a slab in our DFT code (112 atoms): 53 s on 16 vCPUs (AMD EPYC).", "rev-vdW-DF2 single point on a slab in our DFT code, with a search for lower electronic states, 3 runs (112 to 139 atoms): 47 to 405 s each on 16 vCPUs (AMD EPYC).", "r²SCAN+rVV10 single point on a slab in our DFT code, with a search for lower electronic states, 2 runs (112 to 139 atoms): 153 to 162 s each on 16 vCPUs (AMD EPYC).", "optB88-vdW single point on a slab in our DFT code, with a search for lower electronic states, 2 runs (112 to 139 atoms): 37 to 56 s each on 16 vCPUs (AMD EPYC).", "RPBE single point on a slab in our DFT code, with a search for lower electronic states, 2 runs (112 to 139 atoms): 33 to 37 s each on 16 vCPUs (AMD EPYC).", "searches for saddles and their ends with a learned potential, and not DFT (139 atoms): 29 s on one shared H100.", "rev-vdW-DF2 force constants of an adsorbate by finite differences in our DFT code, 5 runs (139 atoms): 802 to 1,085 s each on 16 vCPUs (AMD EPYC)."]}